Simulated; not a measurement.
{"formula": "BaLaZnNbO6", "space_group": "P1", "property": "elastic stiffness", "method": {"name": "r²SCAN, from the stresses under strains of about 1% with the atoms relaxed, at 0 K", "program": "dft", "known_error": "In our tests of r²SCAN on semiconductors and insulators without moments, the bulk modulus was typically 6% from the measured one (167 crystals), and the shear modulus 4%, mostly too high (57)."}, "notes": ["The constants are the independent ones, in Voigt's notation, with x along a and y in the plane of a and b.", "The first three moduli are a polycrystal's, as Hill's means of Reuss's and Voigt's bounds, and they give the sound speeds and the Debye temperature. The hydrostatic bulk modulus is a single crystal's, in the limit of zero pressure. The minimum conductivity is Cahill's estimate of what vibrations alone would carry in the same solid fully disordered, at high temperature, and isn't the crystal's.", "An elastically stable crystal can still have unstable vibrations.", "The remaining notes are on the crystal's structure and ground state.", "In a wide-gap oxide of Ti, V, Nb, Ta, Mo or W, the gap in r²SCAN is typically 0 to 15% below the measured edge of absorption, by our tests."], "values": {"bulk_modulus_GPa": 146, "shear_modulus_GPa": 60.0, "young_modulus_GPa": 158, "poisson_ratio": 0.32, "elastically_stable": true, "elastic_constants_GPa": {"C11": 260, "C12": 114, "C13": 95.4, "C22": 229, "C23": 93.5, "C33": 237, "C44": 52.3, "C55": 54.5, "C66": 68.8, "C14": -12.7, "C15": 5.0, "C16": 8.4, "C24": 25.2, "C25": 3.1, "C26": 10.6, "C34": 5.1, "C35": 6.6, "C36": 2.9, "C45": -3.6, "C46": -1.5, "C56": -16.5}, "density_g_per_cm3": 6.65, "hydrostatic_bulk_modulus_GPa": 144, "bulk_modulus_bounds_GPa": [144, 148], "shear_modulus_bounds_GPa": [56.6, 63.3], "universal_anisotropy_index": 0.62, "bulk_over_shear_modulus": 2.44, "young_moduli_along_x_y_z_GPa": [179, 149, 187], "linear_compressibilities_along_x_y_z_per_TPa": [1.75, 2.65, 2.53], "longitudinal_sound_speed_km_per_s": 5.83, "transverse_sound_speed_km_per_s": 3.0, "mean_sound_speed_km_per_s": 3.36, "debye_temperature_K": 423, "minimum_lattice_thermal_conductivity_W_per_m_K": 1.2}, "structure": {"cell": {"a": 5.718, "b": 5.698, "c": 5.699, "alpha": 90.37, "beta": 119.58, "gamma": 119.59}, "sites": [["Ba", "1a", 0, 0, 0], ["La", "1a", 0.0017, 0.5115, 0.4882], ["Zn", "1a", 0.501, 0.252, 0.7488], ["Nb", "1a", 0.5011, 0.7489, 0.2511], ["O", "1a", 0.0156, 0.5226, 0.0445], ["O", "1a", 0.464, 0.537, 0.5268], ["O", "1a", 0.4663, 0.9262, 0.951], ["O", "1a", 0.5001, 0.4632, 0.0548], ["O", "1a", 0.5777, 0.079, 0.4828], ["O", "1a", 0.9879, 0.955, 0.4862]], "relaxed_in": "r²SCAN", "starting_structure": "a calculated one from the Alexandria database"}, "ground_state": {"method": "r²SCAN", "program": "dft", "energy_above_hull_meV_per_atom": 42, "magnetic_order": "none"}, "run_times": {"this_property": ["r²SCAN relaxation in a fixed cell for the elastic constants, 13 runs (10 atoms, 5×5×5 k-mesh): from 9 s (1 step) to 21 s (5 steps) on 16 vCPUs (AMD EPYC), summing to 3.4 min."]}}